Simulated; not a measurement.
{"formula": "BiSbO4", "space_group": "C2/c", "property": "relaxed structure and ground state", "method": {"name": "revPBE+D3", "program": "dft", "in_general": "The crystal is relaxed with density functional theory in a plane-wave PAW code, using revPBE+D3, with spin. That is revPBE, a GGA functional, with the D3(BJ) correction for dispersion forces. DFT starts from a learned potential's guess (PET-MAD or PET-OMat) where that lies near the starting structure, and from the starting structure too where the guess goes far. A few collinear magnetic orders are tried wherever a moment survives, and the relaxation keeps the starting symmetry unless such an order lowers it. All this is at 0 K, for perfectly ordered crystals, without zero-point energy, spin–orbit coupling or a Hubbard U.", "caveats": ["Spin–orbit coupling, which is left out, may narrow this gap. In our tests on 266 insulators with bismuth, pooled over methods from PBE and r²SCAN to hybrids and G₀W₀, it took 0.45 eV off the gap in the median, and up to 1.7."]}, "structure": {"cell": {"a": 12.061, "b": 4.952, "c": 5.491, "beta": 106.36}, "sites": [["Bi", "4e", 0, 0.246, 0.25], ["Sb", "4c", 0.25, 0.25, 0], ["O", "8f", 0.0952, 0.0949, 0.9627], ["O", "8f", 0.1847, 0.445, 0.6657]], "relaxed_in": "revPBE+D3", "starting_structure": "a measured one from the Crystallography Open Database", "before_relaxation": {"space_group": "C2/c", "cell": {"a": 12.029, "b": 4.878, "c": 5.452, "beta": 105.29}, "sites": [["Bi", "4e", 0, 0.2375, 0.25], ["Sb", "4c", 0.25, 0.25, 0], ["O", "8f", 0.095, 0.091, 0.966], ["O", "8f", 0.188, 0.458, 0.678]]}}, "values": {"volume_Å3_per_atom": 13.11, "density_g_per_cm3": 8.33, "formation_energy_eV_per_atom": -1.356, "band_gap_eV": 2.78, "least_direct_gap_eV": 2.82, "magnetic_order": "none"}, "measured": ["Measured at 293 K: a = 12.029 Å, b = 4.878 Å, c = 5.452 Å and β = 105.29° (Acta Chemica Scandinavica, 1995; COD 1558107). The relaxed volume is 2.0% larger. In the measured cell, the relaxed fractional coordinates put every atom within 0.10 Å of its measured place."], "notes_on_the_results": {"notes": ["Relaxed BiSbO₄: space group C2/c, 12 atoms in the primitive cell, 13.11 Å³ per atom, 8.33 g/cm³", "Neighbours: Bi has 8 O (4 at 2.19 to 2.32 and 4 at 2.85 to 2.88 Å). Sb has 6 O (2 at 1.98 and 4 at 2.03 Å) [SbO₆ octahedron, angles 82 to 98°]. O1 has 1 Sb at 1.98 Å and 2 Bi at 2.19 and 2.32 Å. O2 has 2 Sb at 2.03 Å (131° apart) and 2 Bi at 2.85 and 2.88 Å. The shortest Bi–Sb distance is 3.65 Å, Bi–Bi 3.67 Å and Sb–Sb 3.70 Å.", "Formation energy: −1.356 eV per atom, from rhombohedral Bi (space group R-3m), rhombohedral Sb (space group R-3m) and O₂ molecules.", "Magnetism: no moments survive from a start with parallel spins.", "Band gap (revPBE+D3): 2.78 eV, indirect, from Γ to the zone-boundary point k = (1, 0, 0). The least direct gap is 2.82 eV, at a point near k = (0.54, 0, 0.05). Spin–orbit coupling, which is left out, may narrow this gap. In our tests on 266 insulators with bismuth, pooled over methods from PBE and r²SCAN to hybrids and G₀W₀, it took 0.45 eV off the gap in the median, and up to 1.7. Here k is in the reciprocal axes of the conventional cell."]}, "run_times": {"this_calculation": ["revPBE+D3 single point, 2 runs (12 atoms): 16 s (60 k-points, spin-polarised) and 21 s (240 k-points) on 4 vCPUs (Intel Xeon).", "revPBE+D3 relaxation (12 atoms, 60 k-points, 6 steps): 20 s on 4 vCPUs (Intel Xeon).", "revPBE+D3 single point with band energies, 2 runs (12 atoms, 60 k-points): 8 s (bands at 22 k-points) and 26 s (bands at 134 k-points) on 4 vCPUs (Intel Xeon).", "s-dftd3, D3 dispersion energies at several volumes (12 atoms): 1 s on 4 vCPUs (AMD EPYC).", "Together these used 6.1 vCPU-minutes."]}}